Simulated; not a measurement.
{"formula": "Mn2Mo3O8", "space_group": "P6_3mc", "property": "relaxed structure and ground state", "method": {"name": "r²SCANh", "program": "dft", "in_general": "The crystal is relaxed with density functional theory in a plane-wave PAW code, using r²SCANh, a hybrid of r²SCAN with a tenth of exact exchange, with spin. DFT starts from a learned potential's guess (PET-MAD or PET-OMat) where that lies near the starting structure, and from the starting structure too where the guess goes far. A few collinear magnetic orders are tried wherever a moment survives, and the relaxation keeps the starting symmetry unless such an order lowers it. All this is at 0 K, for perfectly ordered crystals, without zero-point energy, spin–orbit coupling, a Hubbard U or long-range dispersion forces. Here r²SCAN relaxes each crystal first and searches its magnetic orders. r²SCANh then relaxes it again on a coarser k-mesh, and its energy is corrected to the usual mesh by the change that r²SCAN shows between the two. That leaves an error of about 2 meV per atom in an insulator, and up to 20 in a metal. Where both functionals give a crystal no moments and a gap of over 0.15 eV, and r²SCAN shows that the coarser mesh displaces its structure, that is corrected in the same way."}, "caution": "Some of these results are doubtful; see the notes after them.", "structure": {"cell": {"a": 5.765, "c": 10.268}, "sites": [["Mn", "2b", "1/3", "2/3", 0], ["Mn", "2b", "1/3", "2/3", 0.4389], ["Mo", "6c", 0.145, 0.855, 0.7026], ["O", "2a", 0, 0, 0.0648], ["O", "2b", "1/3", "2/3", 0.8036], ["O", "6c", 0.1642, 0.8358, 0.3167], ["O", "6c", 0.488, 0.512, 0.593]], "relaxed_in": "r²SCANh", "starting_structure": "a measured one from the Crystallography Open Database", "before_relaxation": {"space_group": "P6_3mc", "cell": {"a": 5.8, "c": 10.242}, "sites": [["Mn", "2b", "1/3", "2/3", 0], ["Mn", "2b", "1/3", "2/3", 0.4382], ["Mo", "6c", 0.1459, 0.8541, 0.702], ["O", "2a", 0, 0, 0.0642], ["O", "2b", "1/3", "2/3", 0.8036], ["O", "6c", 0.1646, 0.8354, 0.3166], ["O", "6c", 0.4874, 0.5126, 0.5918]]}}, "values": {"volume_Å3_per_atom": 11.37, "density_g_per_cm3": 5.91, "formation_energy_eV_per_atom": -2.127, "band_gap_eV": 2.14, "least_direct_gap_eV": 2.18, "magnetic_order": "ferrimagnetic", "net_spin_moment_μB_per_formula_unit": 0.0, "largest_atomic_spin_moment_μB": 4.16}, "measured": ["Measured at an unlisted temperature: a = 5.800 Å and c = 10.242 Å (Abe et al., Journal of Solid State Chemistry, 2009; COD 1563739). The relaxed volume is 0.9% smaller. In the measured cell, the relaxed fractional coordinates put every atom within 0.01 Å of its measured place."], "notes_on_the_results": {"notes": ["Relaxed Mn₂Mo₃O₈: space group P6_3mc, 26 atoms in the primitive cell, 11.37 Å³ per atom, 5.91 g/cm³", "Neighbours: Mn1 has 4 O at 2.02 Å [MnO₄ tetrahedron, angles 100 to 118°]. Mn2 has 6 O (3 at 2.10 and 3 at 2.21 Å) [MnO₆ octahedron, angles 74 to 98°]. Mo has 6 O at 1.95 to 2.15 Å and 2 Mo at 2.51 Å [MoO₆ octahedron, uneven bonds, angles 78 to 101°]. O1 has 3 Mo at 2.02 Å. O2 has 1 Mn at 2.02 Å and 3 Mo at 2.15 Å. O3 has 2 Mo at 1.95 Å and 1 Mn at 2.10 Å. O4 has 2 Mn at 2.02 and 2.21 Å and 2 Mo at 2.07 Å. The shortest Mn–Mo distance is 3.30 Å and Mn–Mn 3.39 Å.", "DFT ends in this structure from the starting structure. From a learned potential's guess it ends in another form, which isn't clearly lower. The other start was tried in r²SCAN alone.", "Formation energy: −2.127 eV per atom, from antiferromagnetic δ-Mn (space group Im-3m, not its usual form), bcc Mo (space group Im-3m) and O₂ molecules.", "Magnetism: ferrimagnetic, with no net moment. Spins are opposed in all of the Mn1–Mn2 pairs at 3.39 Å and in all at 4.51 Å. The moments within atomic spheres, whose radii are about 0.4 of each atom's shortest bond and so grow with it, are Mn1 4.01, Mn2 −4.16 μB. r²SCAN searched the magnetic orders from ten collinear starts, and its best with opposed spins was then relaxed in r²SCANh, as were parallel spins. In r²SCANh it lies 16.7 meV per Mn below them. In r²SCAN itself, the best order with opposed spins lies 19.7 meV per Mn below parallel spins.", "r²SCAN had relaxed the crystal to 11.39 Å³ per atom.", "Band gap (r²SCANh): 2.14 eV, from the top of the valence bands at M in the spin of the negative moments to the bottom of the conduction bands at a point near k = (0.44, 0, 0) in the other. At their nearest, the two edges' k-points lie 0.08 Å⁻¹ apart. The least direct gap within one spin is 2.18 eV, at M. On this structure r²SCAN's gap is 1.21 eV, and its least direct gap within one spin is 1.26 eV. Here k is in the reciprocal axes of the conventional cell."]}, "run_times": {"this_calculation": ["r²SCAN single point, 25 runs (26 atoms, spin-polarised): from 12 s (32 k-points, light settings) to 31 s (48 k-points) on 4 vCPUs (AMD EPYC), summing to 8.2 min.", "r²SCAN single point, 36 runs (spin-polarised): from 9 s (26 atoms, 75 k-points, light settings) to 58 s (52 atoms, 54 k-points, light settings) on 16 vCPUs, summing to 17 min.", "r²SCAN relaxation, 11 runs (spin-polarised): from 14 s (26 atoms, 75 k-points, 7 steps) to 1.9 min (52 atoms, 45 k-points, 13 steps) on 16 vCPUs, summing to 9.2 min.", "r²SCANh single point, 2 runs (26 atoms, 32 k-points, spin-polarised): 69 s to 3.4 min each on 16 vCPUs.", "PBEsol+U single point, 2 runs (26 atoms, 18 k-points, spin-polarised): 12 s each on 4 vCPUs (AMD EPYC).", "r²SCANh single point, 2 runs (26 atoms, 32 k-points, spin-polarised): 2.0 to 4.0 min each on 16 vCPUs.", "r²SCANh relaxation, 2 runs (26 atoms, 32 k-points, spin-polarised, 6 steps): 2.4 to 3.7 min each on 16 vCPUs.", "r²SCAN single point with band energies, 3 runs (26 atoms, 196 k-points, spin-polarised): from 28 s (bands at 17 k-points) to 41 s (bands at 40 k-points) on 16 vCPUs (AMD EPYC), summing to 98 s.", "r²SCANh single point with band energies (26 atoms, 32 k-points, bands at 1 k-point, spin-polarised): 96 s on 16 vCPUs (AMD EPYC).", "Together these used 13 vCPU-hours."]}}